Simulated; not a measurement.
{"formula": "Tl2Sr3I8", "space_group": "C2/m", "property": "band gap", "method": {"name": "HSE06, without phonons or spin–orbit coupling, but for the values that name the coupling", "program": "dft", "known_error": "In our tests on ten halides of Tl or Pb, HSE06 without spin–orbit coupling missed the measured gap by 0.3 eV on average, either way."}, "notes": ["HSE06's band edges were sought on its k-mesh, at points where the ground state's bands lie at or near their edges, and where its own levels pointed to a narrower gap. So a place that symmetry doesn't fix is usually taken from those bands, and is only rough.", "The change that spin–orbit coupling makes to the gap is from HSE06 made self-consistent with it.", "In our tests on five halides of Tl or Pb, HSE06's gap with the coupling was 0.4 to 1.0 eV narrower than the measured one.", "Coordinates of k are in the reciprocal axes of the conventional cell."], "structure": {"cell": {"a": 17.141, "b": 9.405, "c": 8.138, "beta": 108.31}, "sites": [["Tl", "4i", 0.2606, 0, 0.8394], ["Sr", "2a", 0, 0, 0], ["Sr", "4h", 0, 0.2598, 0.5], ["I", "4i", 0.112, 0, 0.4103], ["I", "4i", 0.379, 0, 0.5659], ["I", "8j", 0.1146, 0.2414, 0.9053]], "relaxed_in": "r²SCAN+rVV10", "starting_structure": "a calculated one from the Alexandria database"}, "values": {"band_gap_eV": 4.37, "gap_type": "indirect", "valence_top_at": "near k = (0.08, 0.56, 0)", "conduction_bottom_at": "zone-boundary point k = (1, 0, 0)", "least_direct_gap_eV": 4.47, "least_direct_gap_at": "zone-boundary point k = (1, 0, 0)", "band_gap_with_spin_orbit_eV": 3.85, "least_direct_gap_with_spin_orbit_eV": 3.89}, "ground_state": {"method": "r²SCAN+rVV10", "program": "dft", "energy_above_hull_meV_per_atom": 56, "band_gap_eV": 3.97, "band_gap_with_spin_orbit_eV": 3.41, "magnetic_order": "none"}, "notes_on_the_results": {"notes": ["At their nearest, the two edges' k-points lie 0.30 Å⁻¹ apart."]}, "run_times": {"this_property": ["HSE06 single point with band energies, 2 runs (13 atoms): 18 s (6 k-points, bands at 2 k-points) and 64 s (8 k-points, bands at 5 k-points) on 16 vCPUs (Intel Xeon).", "HSE06+SOC single point with band energies (13 atoms, 6 k-points, bands at 2 k-points): 51 s on 32 vCPUs (AMD EPYC).", "Together these used 49 vCPU-minutes."]}}